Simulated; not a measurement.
{"formula": "SrV2TeO8", "space_group": "C2/m", "property": "band gap under pressure", "method": {"name": "r²SCAN, from cells of slightly less and more volume with the shape and atoms relaxed, at 0 K", "program": "dft", "known_error": "In our tests of r²SCAN on nine mostly stiff crystals without moments, the gap's dE/d ln V was on average 1.0 eV from the measured one and its dE/dP 7 meV per GPa, though a soft crystal's error per GPa can be many times that."}, "notes": ["The slopes leave out spin–orbit coupling, which can change them.", "The remaining notes are on the crystal's structure and ground state.", "The gap in r²SCAN is typically 20 to 30% too narrow, by our tests."], "caution": "Some of these results are doubtful; see the notes after them.", "structure": {"cell": {"a": 8.666, "b": 5.786, "c": 7.491, "beta": 91.66}, "sites": [["Sr", "2a", 0, 0, 0], ["V", "4i", 0.3701, 0, 0.7271], ["Te", "2c", 0, 0, 0.5], ["O", "4i", 0.2409, 0, 0.5507], ["O", "4i", 0.284, 0, 0.9199], ["O", "8j", 0.0189, 0.2463, 0.2851]], "relaxed_in": "r²SCAN", "starting_structure": "a calculated one from the Alexandria database"}, "values": {"gap_slope_with_pressure_meV_per_GPa": -60.9, "gap_slope_with_log_volume_eV": 2.53, "least_direct_gap_slope_with_log_volume_eV": 0.9, "hydrostatic_bulk_modulus_GPa": 41.6}, "ground_state": {"method": "r²SCAN", "program": "dft", "energy_above_hull_meV_per_atom": 60, "band_gap_eV": 1.82, "band_gap_with_spin_orbit_eV": 1.79, "magnetic_order": "none"}, "notes_on_the_results": {"notes": ["With 2% less and more volume (steps of 0.02 in ln V), and the shape and atoms relaxed, the pressure changes by +0.83 and −0.83 GPa, which is a bulk modulus of 41.6 GPa. Each 1% of volume changes a by 0.71%, b by 0.05% and c by 0.23%, and the angles too.", "The r²SCAN gap changes by −51 meV when squeezed and by +50 meV when stretched, so dE/d ln V is 2.53 eV and dE/dP is −60.9 meV per GPa.", "The least direct gap changes by −19 meV when squeezed and by +18 meV when stretched, so its dE/d ln V is 0.90 eV and its dE/dP is −21.7 meV per GPa.", "A slope of under 1 eV in the volume is within the method's error, so even its sign is unsure.", "The remaining notes are on the crystal's structure and ground state.", "The crystal lies 60 meV per atom above another structure of this formula, in space group P-1."]}, "run_times": {"this_property": ["r²SCAN relaxation in a fixed cell, 7 runs (12 atoms, 196 k-points): from 8 s (2 steps) to 21 s (5 steps) on 16 vCPUs (AMD EPYC), summing to 1.7 min.", "r²SCAN single point with band energies, 3 runs (12 atoms, 48 k-points): from 12 s to 13 s (both of those: bands at 55 k-points) on 4 vCPUs (AMD EPYC), summing to 37 s.", "Together these used 30 vCPU-minutes."]}}